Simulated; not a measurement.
{"series": "Ions by the loss of Me from Zr(MeCp)ₙMe(OMe), in the gas", "what_changes": "the number of MeCp ligands, n", "about": "These values are gathered from the members' own records, and the series may have further members that aren't given here. A pair of members is compared in the methods that have both. The methods disagree on it if two put it in opposite orders, each by more than any stated margin, and it's otherwise too close to tell if one is within that margin. Signs are counted likewise. A percentage is null where the mean size is within the margin. Agreement between methods doesn't show that they're right.", "quantities": [{"quantity": "the threshold at 0 K of dissociative attachment, with the electron on what is lost, in eV", "methods_and_checks": ["A threshold is the least energy that an electron has to bring for the parts at rest, with no barrier or resonance calculated, and a negative one means that the step gives out energy. Single points in PySCF, in a triple-zeta basis with diffuse functions (quadruple zeta for CCSD(T)), on ωB97X-D3(BJ) structures, with a shared spin–orbit shift and, unless the value is vertical, zero-point energy. A member may never have been made. Each ion has the lowest form that any start reached. Other isomers weren't searched for, and may lie lower. Thresholds of attachment aren't checked against measurements."], "members": [{"member": "e⁻ + ZrMe(OMe) → Zr(OMe) + CH3⁻", "note": "The methods disagree on the spin of ZrMe(OMe): the singlet is lower in ωB97M-V, by up to 0.04 eV. The relaxed ZrMe(OMe) is taken as the triplet in every method. In the reference determinant of B2GP-PLYP-D3(BJ), Zr(OMe) is a mixture of spins (⟨S²⟩ is 0.95, against 0.75 for a pure doublet), which makes B2GP-PLYP-D3(BJ) less sure.", "ωB97M-V": 2.69, "PBE0-D3(BJ)": 3.05, "r²SCAN-D4": 2.99, "B2GP-PLYP-D3(BJ)": 2.81, "CCSD(T)": 2.56}, {"member": "e⁻ + Zr(MeCp)Me(OMe) → Zr(MeCp)(OMe) + CH3⁻", "ωB97M-V": 3.04, "PBE0-D3(BJ)": 2.98, "r²SCAN-D4": 2.91, "B2GP-PLYP-D3(BJ)": 3.04}, {"member": "e⁻ + Zr(MeCp)2Me(OMe) → Zr(MeCp)2(OMe) + CH3⁻", "ωB97M-V": 2.49, "PBE0-D3(BJ)": 2.48, "r²SCAN-D4": 2.43, "B2GP-PLYP-D3(BJ)": 2.58}], "agreement": {"margin": 0.05, "all methods": {"on_each_member's_sign": {"agree": 3, "disagree": 0}, "on_each_pair's_order": {"agree": 2, "disagree": 1}}, "PBE0-D3(BJ) against ωB97M-V": {"on_each_member's_sign": {"agree": 3, "disagree": 0}, "on_each_pair's_order": {"agree": 2, "disagree": 1}, "mean_difference": 0.0967, "mean_absolute_difference_as_percent_of_the_mean_size": 5.2, "mean_absolute_difference_in_changes_between_members_as_percent_of_their_mean_size": 76.4}, "r²SCAN-D4 against ωB97M-V": {"on_each_member's_sign": {"agree": 3, "disagree": 0}, "on_each_pair's_order": {"agree": 2, "disagree": 1}, "mean_difference": 0.0367, "mean_absolute_difference_as_percent_of_the_mean_size": 6.0, "mean_absolute_difference_in_changes_between_members_as_percent_of_their_mean_size": 78.2}, "B2GP-PLYP-D3(BJ) against ωB97M-V": {"on_each_member's_sign": {"agree": 3, "disagree": 0}, "on_each_pair's_order": {"agree": 3, "disagree": 0}, "mean_difference": 0.07, "mean_absolute_difference_as_percent_of_the_mean_size": 2.6, "mean_absolute_difference_in_changes_between_members_as_percent_of_their_mean_size": 21.8}}}, {"quantity": "the threshold at 0 K of dissociative ionisation, in eV", "methods_and_checks": ["A threshold is the least energy that an electron has to bring for the parts at rest, with no barrier or resonance calculated, and a negative one means that the step gives out energy. Single points in PySCF, in a triple-zeta basis with diffuse functions (quadruple zeta for CCSD(T)), on ωB97X-D3(BJ) structures, with a shared spin–orbit shift and, unless the value is vertical, zero-point energy. A member may never have been made. Each ion has the lowest form that any start reached. Other isomers weren't searched for, and may lie lower. The check that follows covers only the members that are marked as within it. On 16 measured thresholds of dissociative ionisation (of halomethanes, three hydrides and three carbonyls), ωB97M-V is off by a mean of 0.25 eV (2.1%), which passes the limit of 3% that was set beforehand, as do its trends."], "members": [{"member": "e⁻ + ZrMe(OMe) → Zr(OMe)⁺ + CH3 + 2 e⁻", "note": "The methods disagree on the spin of ZrMe(OMe): the singlet is lower in ωB97M-V, by up to 0.04 eV. The relaxed ZrMe(OMe) is taken as the triplet in every method.", "ωB97M-V": 8.76, "PBE0-D3(BJ)": 8.75, "r²SCAN-D4": 8.62, "B2GP-PLYP-D3(BJ)": 8.66, "CCSD(T)": 8.74}, {"member": "e⁻ + Zr(MeCp)Me(OMe) → Zr(MeCp)(OMe)⁺ + CH3 + 2 e⁻", "ωB97M-V": 8.56, "PBE0-D3(BJ)": 8.5, "r²SCAN-D4": 8.49, "B2GP-PLYP-D3(BJ)": 8.58}, {"member": "e⁻ + Zr(MeCp)2Me(OMe) → Zr(MeCp)2(OMe)⁺ + CH3 + 2 e⁻", "ωB97M-V": 7.96, "PBE0-D3(BJ)": 7.82, "r²SCAN-D4": 7.77, "B2GP-PLYP-D3(BJ)": 7.88}], "agreement": {"margin": 0.05, "all methods": {"on_each_member's_sign": {"agree": 3, "disagree": 0}, "on_each_pair's_order": {"agree": 3, "disagree": 0}}, "PBE0-D3(BJ) against ωB97M-V": {"on_each_member's_sign": {"agree": 3, "disagree": 0}, "on_each_pair's_order": {"agree": 3, "disagree": 0}, "mean_difference": -0.07, "mean_absolute_difference_as_percent_of_the_mean_size": 0.8, "mean_absolute_difference_in_changes_between_members_as_percent_of_their_mean_size": 16.2}, "r²SCAN-D4 against ωB97M-V": {"on_each_member's_sign": {"agree": 3, "disagree": 0}, "on_each_pair's_order": {"agree": 3, "disagree": 0}, "mean_difference": -0.133, "mean_absolute_difference_as_percent_of_the_mean_size": 1.6, "mean_absolute_difference_in_changes_between_members_as_percent_of_their_mean_size": 15.0}, "B2GP-PLYP-D3(BJ) against ωB97M-V": {"on_each_member's_sign": {"agree": 3, "disagree": 0}, "on_each_pair's_order": {"agree": 3, "disagree": 0}, "mean_difference": -0.0533, "mean_absolute_difference_as_percent_of_the_mean_size": 0.8, "mean_absolute_difference_in_changes_between_members_as_percent_of_their_mean_size": 15.0}}}, {"quantity": "the threshold at 0 K of dissociative attachment, with the electron on what remains, in eV", "methods_and_checks": ["A threshold is the least energy that an electron has to bring for the parts at rest, with no barrier or resonance calculated, and a negative one means that the step gives out energy. Single points in PySCF, in a triple-zeta basis with diffuse functions (quadruple zeta for CCSD(T)), on ωB97X-D3(BJ) structures, with a shared spin–orbit shift and, unless the value is vertical, zero-point energy. A member may never have been made. Each ion has the lowest form that any start reached. Other isomers weren't searched for, and may lie lower. Thresholds of attachment aren't checked against measurements."], "members": [{"member": "e⁻ + ZrMe(OMe) → Zr(OMe)⁻ + CH3", "note": "The methods disagree on the spin of ZrMe(OMe): the singlet is lower in ωB97M-V, by up to 0.04 eV. The relaxed ZrMe(OMe) is taken as the triplet in every method. In the reference determinant of B2GP-PLYP-D3(BJ), Zr(OMe)⁻ is a mixture of spins (⟨S²⟩ is 2.29, against 2.00 for a pure triplet), which makes B2GP-PLYP-D3(BJ) less sure.", "ωB97M-V": 2.41, "PBE0-D3(BJ)": 2.44, "r²SCAN-D4": 2.35, "B2GP-PLYP-D3(BJ)": 2.54, "CCSD(T)": 2.28}, {"member": "e⁻ + Zr(MeCp)Me(OMe) → Zr(MeCp)(OMe)⁻ + CH3", "note": "The methods disagree on the spin of Zr(MeCp)(OMe)⁻: the quartet is lower in PBE0-D3(BJ), by up to 0.03 eV. The relaxed Zr(MeCp)(OMe)⁻ is taken as the doublet in every method. In the reference determinant of B2GP-PLYP-D3(BJ), Zr(MeCp)(OMe)⁻ is a mixture of spins (⟨S²⟩ is 1.25, against 0.75 for a pure doublet), which makes B2GP-PLYP-D3(BJ) less sure.", "ωB97M-V": 2.68, "PBE0-D3(BJ)": 2.62, "r²SCAN-D4": 2.43, "B2GP-PLYP-D3(BJ)": 2.77}, {"member": "e⁻ + Zr(MeCp)2Me(OMe) → Zr(MeCp)2(OMe)⁻ + CH3", "ωB97M-V": 2.47, "PBE0-D3(BJ)": 2.35, "r²SCAN-D4": 2.18, "B2GP-PLYP-D3(BJ)": 2.37}], "agreement": {"margin": 0.05, "all methods": {"on_each_member's_sign": {"agree": 3, "disagree": 0}, "on_each_pair's_order": {"agree": 2, "disagree": 1}}, "PBE0-D3(BJ) against ωB97M-V": {"on_each_member's_sign": {"agree": 3, "disagree": 0}, "on_each_pair's_order": {"agree": 2, "disagree": 1}, "mean_difference": -0.05, "mean_absolute_difference_as_percent_of_the_mean_size": 2.8, "mean_absolute_difference_in_changes_between_members_as_percent_of_their_mean_size": 55.6}, "r²SCAN-D4 against ωB97M-V": {"on_each_member's_sign": {"agree": 3, "disagree": 0}, "on_each_pair's_order": {"agree": 2, "disagree": 1}, "mean_difference": -0.2, "mean_absolute_difference_as_percent_of_the_mean_size": 7.9, "mean_absolute_difference_in_changes_between_members_as_percent_of_their_mean_size": 85.2}, "B2GP-PLYP-D3(BJ) against ωB97M-V": {"on_each_member's_sign": {"agree": 3, "disagree": 0}, "on_each_pair's_order": {"agree": 2, "disagree": 1}, "mean_difference": 0.04, "mean_absolute_difference_as_percent_of_the_mean_size": 4.2, "mean_absolute_difference_in_changes_between_members_as_percent_of_their_mean_size": 85.2}}}]}